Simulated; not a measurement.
{"formula": "Rh2HfIn", "space_group": "P4/mmm", "property": "relaxed structure and formation energy", "method": {"name": "r²SCAN", "program": "dft", "known_error": "On alloys and other crystals with few anions or none in our tests, it missed measured formation enthalpies by 0.05 eV per atom and volumes by 1.5% on average. Its competing phases and elements may have used any of our builds. Put on one zero, their energies agreed within 0.13 meV per atom in nine of ten, but about one magnetic run in fifty ended in another state."}, "notes": ["A learned potential took the relaxation's first steps, and DFT finished it. No distortion of lower symmetry was looked for, except any that an order of spins or orbitals brings, so the crystal may be unstable against one.", "The values with spin–orbit coupling rest on a further run, with no atom moved. All the others leave it out.", "The hull is built from a list of measured and predicted phases of these elements, in the same method. Most of those were relaxed by a learned potential and then loosely by DFT, which in a few left the potential's cell as it was.", "In our tests the cohesive energies of 22 transition metals missed by 0.4 eV per atom on average, and a compound carries its elements' errors in proportion.", "The states at the Fermi level are averaged over about 0.1 eV.", "The formation energy is relative to fcc Rh, hcp Hf and tetragonal In."], "values": {"formation_energy_eV_per_atom": -0.82, "energy_above_hull_meV_per_atom": 50, "cohesive_energy_eV_per_atom": 5.73, "band_gap_eV": 0.0, "states_at_fermi_level_per_eV_per_atom": 0.4, "unenhanced_sommerfeld_coefficient_mJ_per_K2_per_mol_of_atoms": 0.95, "density_g_per_cm3": 12.3, "volume_Å3_per_atom": 16.84, "magnetic_order": "none", "formation_energy_with_spin_orbit_eV_per_atom": -0.825, "band_gap_with_spin_orbit_eV": 0.0, "states_at_fermi_level_with_spin_orbit_per_eV_per_atom": 0.4, "dimensions_of_bonding": 3, "is_polar": false, "nearest_neighbours_Å": {"Rh–Hf": 2.78, "Rh–In": 2.82}, "neighbours": {"Rh": "4 Hf at 2.78 Å, 4 In at 2.82 Å and 2 Rh at 3.01 and 3.15 Å", "Hf": "8 Rh at 2.78 Å, 2 In at 3.08 Å and 4 Hf at 3.31 Å", "In": "8 Rh at 2.82 Å, 2 Hf at 3.08 Å and 4 In at 3.31 Å"}, "lowest_mixture_of_other_formulas": [{"formula": "Hf2Rh3In2", "space_group": "R-3m", "share_of_atoms": 0.5, "formation_energy_eV_per_atom": -0.807, "structure_is_from": "Alexandria"}, {"formula": "Hf2Rh5In", "space_group": "Pbam", "share_of_atoms": 0.286, "formation_energy_eV_per_atom": -0.859, "structure_is_by_analogy": true}, {"formula": "HfRh3In2", "space_group": "Cmmm", "share_of_atoms": 0.214, "formation_energy_eV_per_atom": -0.741, "structure_is_from": "Alexandria"}], "energy_above_that_mixture_meV_per_atom": -12}, "structure": {"cell": {"a": 3.306, "c": 6.162}, "sites": [["Rh", "2g", 0, 0, 0.2441], ["Hf", "1c", 0.5, 0.5, 0], ["In", "1d", 0.5, 0.5, 0.5]], "relaxed_in": "r²SCAN", "before_relaxation": {"source": "a calculated one from the Open Quantum Materials Database", "space_group": "P4/mmm", "cell": {"a": 3.328, "c": 6.208}, "sites": [["Rh", "2g", 0, 0, 0.243], ["Hf", "1c", 0.5, 0.5, 0], ["In", "1d", 0.5, 0.5, 0.5]]}}, "notes_on_the_results": {"notes": ["The crystal lies 50 meV per atom above another structure of this formula, one from OQMD in space group I4/mmm. That structure has a formation energy of −0.871 eV per atom and 16.6 Å³ per atom, and is listed with 4 atoms in its primitive cell. On its own mesh of k-points, that structure's gap is zero in r²SCAN.", "No lower state came from starting with parallel spins."]}, "run_times": {"relaxation_and_ground_state": ["The learned potential PET-MAD, first guess at the structure, which DFT may not use (4 atoms): 9 s on 4 vCPUs (Intel Xeon).", "r²SCAN single point, 4 runs (4 atoms): from 6 s (486 k-points, light settings) to 13 s (486 k-points, spin-polarised, light settings) on 4 vCPUs, summing to 32 s.", "r²SCAN relaxation (4 atoms, 512 k-points, 6 steps): 22 s on 4 vCPUs (Intel Xeon).", "r²SCAN relaxation (4 atoms, 3,150 k-points, 5 steps): 8 s on 16 vCPUs (AMD EPYC).", "r²SCAN single point with band energies (4 atoms, 648 k-points, bands at 288 k-points): 28 s on 4 vCPUs (Intel Xeon).", "r²SCAN single point with density of states (4 atoms, 1,944 k-points): 39 s on 4 vCPUs (Intel Xeon).", "r²SCAN+SOC single point with density of states (4 atoms, 1,944 k-points): 11 s on 16 vCPUs (AMD EPYC).", "Together these used 14 vCPU-minutes."]}}